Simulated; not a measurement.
{"formula": "Ca3C3I2", "space_group": "Cmcm", "property": "relaxed structure and formation energy", "method": {"name": "r²SCAN", "program": "dft", "known_error": "On compounds other than oxides and halides in our tests, it missed measured formation enthalpies by 0.06 eV per atom and volumes by 1.6% on average. Its competing phases and elements may have used any of our builds. Put on one zero, their energies agreed within 0.13 meV per atom in nine of ten, but about one magnetic run in fifty ended in another state."}, "notes": ["A learned potential took the relaxation's first steps, and DFT finished it. No distortion of lower symmetry was looked for, except any that an order of spins or orbitals brings, so the crystal may be unstable against one.", "The values with spin–orbit coupling rest on a further run, with no atom moved. All the others leave it out.", "The hull is built from a list of measured and predicted phases of these elements, in the same method. Most of those were relaxed by a learned potential and then loosely by DFT, which in a few left the potential's cell as it was.", "A label such as Ca1 counts that element's sites, in the structure's order.", "Our list of phases has no other structure of this formula, so none was compared.", "The gap in r²SCAN is typically 20 to 30% too narrow, by our tests."], "structure": {"cell": {"a": 4.046, "b": 14.589, "c": 12.132}, "sites": [["Ca", "4c", 0, 0.1333, 0.25], ["Ca", "8f", 0, 0.3314, 0.0568], ["C", "4c", 0, 0.7412, 0.25], ["C", "8f", 0, 0.2663, 0.6402], ["I", "4a", 0, 0, 0], ["I", "4c", 0, 0.4659, 0.25]], "relaxed_in": "r²SCAN", "before_relaxation": {"source": "a guess, made by putting other elements into another crystal's structure, and relaxing or resizing it with learned potentials", "space_group": "Cmcm", "cell": {"a": 4.073, "b": 14.553, "c": 12.092}, "sites": [["Ca", "4c", 0, 0.1339, 0.25], ["Ca", "8f", 0, 0.3316, 0.0557], ["C", "4c", 0, 0.741, 0.25], ["C", "8f", 0, 0.2666, 0.6399], ["I", "4a", 0, 0, 0], ["I", "4c", 0, 0.4653, 0.25]]}}, "values": {"formation_energy_eV_per_atom": -0.785, "energy_above_hull_meV_per_atom": 90, "cohesive_energy_eV_per_atom": 4.74, "band_gap_eV": 1.45, "gap_is_direct": true, "least_direct_gap_eV": 1.45, "density_g_per_cm3": 3.8, "volume_Å3_per_atom": 22.38, "magnetic_order": "none", "formation_energy_with_spin_orbit_eV_per_atom": -0.778, "band_gap_with_spin_orbit_eV": 1.44, "least_direct_gap_with_spin_orbit_eV": 1.44, "dimensions_of_bonding": 3, "is_polar": false, "nearest_neighbours_Å": {"C–C": 1.34, "Ca–C": 2.56, "Ca–I": 3.06}, "neighbours": {"Ca1": "6 C (2 at 2.56 and 4 at 2.83 Å) and 4 I (2 at 3.17 and 2 at 3.60 Å)", "Ca2": "3 C (1 at 2.57 and 2 at 2.67 Å) and 3 I (1 at 3.06 and 2 at 3.26 Å) [CaC₃I₃ octahedron, angles 71 to 99°; 2 more C at 3.36 Å]", "C1": "2 C at 1.34 Å (171° apart) and 2 Ca at 2.56 Å", "C2": "1 C at 1.34 Å and 5 Ca (1 at 2.57, 2 at 2.67 and 2 at 2.83 Å)", "I1": "6 Ca (4 at 3.26 and 2 at 3.60 Å)", "I2": "4 Ca (2 at 3.06 and 2 at 3.17 Å)"}, "shortest_distances_of_other_pairs_Å": {"Ca–Ca": 3.41}, "lowest_mixture_of_other_formulas": [{"formula": "Ca2C3", "space_group": "C2/m", "share_of_atoms": 0.625, "formation_energy_eV_per_atom": -0.28, "structure_is_from": "our own calculations"}, {"formula": "CaI2", "space_group": "P-3m1", "share_of_atoms": 0.375, "formation_energy_eV_per_atom": -1.866, "structure_is_from": "the Materials Project"}], "energy_above_that_mixture_meV_per_atom": 90}, "notes_on_the_results": {"notes": ["Through its 6 C and 4 I, Ca1 shares faces with 2 Ca, edges with 10 Ca, and corners with 6 Ca. Through its 3 C and 3 I, Ca2 shares edges with 10 Ca, and corners with 5 Ca (Ca–I/C–Ca 100 to 180°).", "The formation energy is relative to fcc Ca, graphite and solid I₂.", "The relaxed crystal is itself among the listed phases, one built by analogy with a form of Ca₃C₃Cl₂.", "No moments survive from a start with parallel spins.", "The band gap is direct, at the zone-boundary point k = (0, 1, 0). Here k is in the reciprocal axes of the conventional cell."]}, "run_times": {"relaxation_and_ground_state": ["The learned potential PET-MAD, first guess at the structure, which DFT may not use (16 atoms): 12 s on 4 vCPUs (AMD EPYC).", "r²SCAN single point, 3 runs (16 atoms): from 12 s (24 k-points) to 24 s (108 k-points) on 4 vCPUs (Intel Xeon), summing to 58 s.", "r²SCAN relaxation (16 atoms, 24 k-points, 4 steps): 21 s on 4 vCPUs (Intel Xeon).", "r²SCAN single point with band energies (16 atoms, 24 k-points, bands at 57 k-points): 17 s on 16 vCPUs (Intel Xeon).", "r²SCAN single point with band energies (16 atoms, 24 k-points, bands at 16 k-points): 19 s on 4 vCPUs (Intel Xeon).", "r²SCAN+SOC single point with band energies (16 atoms, 24 k-points, bands at 8 k-points): 16 s on 16 vCPUs (Intel Xeon).", "Together these used 16 vCPU-minutes."]}}